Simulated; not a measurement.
{"formula": "AlAsO4", "space_group": "P2_1", "property": "effective masses", "method": {"name": "r²SCAN without spin–orbit coupling or phonons, as the bare bands' conductivity masses, averaged over each edge's carriers at 300 K", "program": "The DFT code and BoltzTraP2 26.3.1", "known_error": "We have no test on bands as narrow as its holes', whose masses depend strongly on the functional, and whose real carriers often hop as small polarons, while in our tests the electrons' masses of 12 semiconductors were 8% off HSE06's."}, "notes": ["A carrier's mass is the harmonic mean over directions.", "The distance to the next band is the least at one k-point, among the states within 0.1 eV of the edge.", "Values are capped at 50 mₑ. A heavier mass is only rough, and the interpolation's noise can make it far too light.", "Coordinates of k are in the reciprocal axes of the conventional cell.", "The remaining notes are on the crystal's structure and ground state.", "The gap in r²SCAN is typically 20 to 30% too narrow, by our tests."], "caution": "The crystal's structure or ground state is in some doubt; see the notes after the results.", "values": {"electron_mass_mₑ": 0.56, "electron_masses_by_direction_mₑ": {"at 13° from a": 0.58, "across that direction": 0.55}, "electron_density_of_states_mass_mₑ": 0.55, "effective_density_of_conduction_states_at_300_K_per_cm3": 1e+19, "conduction_bottom_at": "Γ", "distance_to_the_next_conduction_band_eV": 1.48, "hole_mass_mₑ": 3.8, "hole_masses_by_direction_mₑ": {"along b": 1.6, "along a": 5.8, "normal to the ab plane": "over 50"}, "hole_density_of_states_mass_mₑ": 7.7, "effective_density_of_valence_states_at_300_K_per_cm3": 5.4e+20, "valence_top_at": "zone-boundary point k = (0, 0, 0.5)", "distance_to_the_next_valence_band_eV": 0.11}, "structure": {"cell": {"a": 5.067, "b": 8.558, "c": 5.189, "beta": 119.17}, "sites": [["Al", "2a", 0.0582, 0, 0.3286], ["As", "2a", 0.2684, 0.6266, 0.324], ["O", "2a", 0.0611, 0.5058, 0.4074], ["O", "2a", 0.1446, 0.8086, 0.296], ["O", "2a", 0.2399, 0.5693, 0.0031], ["O", "2a", 0.3674, 0.1225, 0.4177]], "relaxed_in": "r²SCAN", "starting_structure": "a calculated one from the Alexandria database"}, "ground_state": {"method": "r²SCAN", "program": "dft", "energy_above_hull_meV_per_atom": 24, "magnetic_order": "none"}, "notes_on_the_results": {"notes": ["Holes, whose edge lies at the zone-boundary point k = (0, 0, 0.5): 1.64 mₑ along b, 5.77 along a and 100 normal to the ab plane, with a harmonic mean of 3.79. Their density-of-states mass, with all bands and valleys, is 7.72 mₑ. At the edge's own wavevector, the next band lies 0.38 eV lower. Among the states within 0.1 eV of the edge, that vertical distance falls to about 0.11 eV.", "The remaining notes are on the crystal's structure and ground state.", "The crystal lies 24 meV per atom above another structure of this formula, a measured one (COD 9008401) in space group P3_221."]}, "run_times": {"this_property": ["r²SCAN single point with band energies, 5 runs (12 atoms, 48 k-points): from 9 s (bands at 86 k-points) to 23 s (bands at 320 k-points) on 16 vCPUs (Intel Xeon), summing to 81 s.", "BoltzTraP2, band interpolation and Boltzmann transport (12 atoms, 5 bands, 596 irreducible k-points): 8 s on 4 vCPUs (Intel Xeon).", "Together these used 22 vCPU-minutes."]}}